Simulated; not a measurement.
{"formula": "La4Bi2SbP", "space_group": "P2/m", "property": "orbital make-up of the electronic states", "method": {"name": "r²SCAN+rVV10, with Löwdin's projections of the states", "program": "our DFT code", "known_error": "In our tests on 61 crystals, our DFT code and VASP agreed within 0.05 eV on a centre and 1 point on a share nine times in ten, but another choice of orbitals often changes a share by 10 to 60% of itself, and typically moves a centre by 0.1 eV, or by 0.3 for an early metal's d and 0.7 for a metal's p."}, "notes": ["Our DFT code projects the states on free atoms' orbitals, made orthogonal by Löwdin's method, and our own script averages over energy, so counts and shares are approximate.", "A shell's centre is the mean energy of the middle 80% of its filled states, over all its element's atoms, and its marks are the means around their 10% and 90% points. Its count includes its share of the bonds, so a formally empty shell has one too.", "Energies are from the Fermi level, and states are counted down to −12 eV, or −17 for La 5d, Bi 6s, Bi 6p, Sb 5s, Sb 5p and P 3p. A shell may have gaps between its marks, so its centre is a mean and needn't be a level. Weight in a distant band can pull a mark far out, and the centre too.", "Densities of states are of both spins, and are converged to about 5%, except beside narrow peaks and in dips. Those at the Fermi level are averaged over about 0.1 eV, so beside a steep edge they take in its tail.", "The rest of the states lies in shells that aren't named, such as most elements' outer s, or in no orbital, as between the atoms. Most metals' empty p shells aren't projected on, so their neighbours' counts and shares take in part of that weight.", "The d shell of La is wide enough to take in part of the neighbours' states, so its weight in the filled states and at the Fermi level can be too high.", "The f shell of La is empty in the free atom, so its count is mixed in from other states, and its weight in the filled states and at the Fermi level depends much on the projection.", "These states are calculated without spin–orbit coupling, which would split Bi 6p and Sb 5p."], "structure": {"cell": {"a": 7.909, "b": 4.552, "c": 7.927, "beta": 109.32}, "sites": [["La", "2m", 0.2561, 0, 0.7385], ["La", "2n", 0.2651, 0.5, 0.2677], ["Bi", "1a", 0, 0, 0], ["Bi", "1e", 0.5, 0.5, 0], ["Sb", "1f", 0, 0.5, 0.5], ["P", "1g", 0.5, 0, 0.5]], "relaxed_in": "r²SCAN+rVV10", "starting_structure": "a calculated one from the Alexandria database"}, "values": {"filled_shells": {"La 5d": {"electrons_per_atom": 1.9, "centre_eV": null, "lower_mark_eV": null, "upper_mark_eV": -0.8}, "La 4f": {"electrons_per_atom": 0.2, "centre_eV": -1.2, "lower_mark_eV": -3.8, "upper_mark_eV": -0.4}, "Bi 6s": {"electrons_per_atom": 1.6, "centre_eV": -10.08, "lower_mark_eV": -10.3, "upper_mark_eV": -9.7}, "Bi 6p": {"electrons_per_atom": 3.7, "centre_eV": -1.49, "lower_mark_eV": -2.7, "upper_mark_eV": -0.7}, "Sb 5s": {"electrons_per_atom": 1.5, "centre_eV": -8.62, "lower_mark_eV": -8.7, "upper_mark_eV": -8.4}, "Sb 5p": {"electrons_per_atom": 3.7, "centre_eV": -1.82, "lower_mark_eV": -2.8, "upper_mark_eV": -0.9}, "P 3p": {"electrons_per_atom": 3.9, "centre_eV": -1.98, "lower_mark_eV": -2.8, "upper_mark_eV": -1.2}}, "states_at_the_fermi_level_per_eV_per_atom": 0.087, "mean_states_per_eV_per_atom_in_ranges_from_the_fermi_level": {"−1.5 to 0 eV": 0.73, "−0.3 to 0 eV": 0.1, "0 to 0.3 eV": 0.089, "0 to 1.5 eV": 0.35}, "shares_at_the_fermi_level_percent": {"La 5d": 45, "Bi 6p": 27, "La 4f": 11, "Sb 5p": 8, "P 3p": 6, "the rest": 2}, "states_at_the_fermi_level_per_eV_per_atom_of_its_element": {"La 5d": 0.079, "La 4f": 0.02, "Bi 6s": 0.0, "Bi 6p": 0.094, "Sb 5s": 0.0, "Sb 5p": 0.058, "P 3p": 0.042}}, "ground_state": {"method": "r²SCAN+rVV10", "program": "our DFT code", "energy_above_hull_meV_per_atom": 41, "magnetic_order": "none"}, "notes_on_the_results": {"notes": ["Part of La 5d lies far down, among the s bands, which pull its lower mark down to −7.3 eV, and can pull its centre too, which comes out at −2.04 eV, so neither is given as a value.", "Within 1.5 eV of the Fermi level the density of states, per eV and atom and averaged over about 0.1 eV, is highest (1.48) at the lower end of that range. Within 1.5 eV of the Fermi level it is lowest (0.068) at +0.05 eV.", "The remaining notes are on the crystal's structure and ground state.", "Spin–orbit coupling takes the ground state's density of states at the Fermi level from 0.09 to 0.14 per eV per atom."]}, "run_times": {"this_property": ["Our DFT code, r²SCAN+rVV10 single point with density of states (8 atoms, 200 k-points, 1,215-point k-mesh for the density of states): 43 s on 16 vCPUs (AMD EPYC)."]}}